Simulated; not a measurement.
{"formula": "Ag2GaAlS4", "space_group": "I-4", "property": "infrared spectrum", "method": {"name": "r²SCAN, from the harmonic vibrations at Γ and the Born charges", "program": "dft", "known_error": "In our tests of r²SCAN on 200 measured infrared and Raman lines of 41 crystals, half of the frequencies were within 1.6% and nine in ten within 7%, soft ones worst, but no intensity was compared with a measurement."}, "notes": ["By symmetry, the optical modes are 3A, seen in Raman spectra alone; and 6B + 6E, seen in both Raman and infrared spectra.", "The lines are at their harmonic, transverse frequencies. Stability away from Γ wasn't calculated. Only some are described one by one, mostly the strongest. Intensities are areas, averaged over directions and for a mole of the formula as it's written. A relative one has the largest as 100. Brackets give the direction of the field that is absorbed. Only the main shares of the kinetic energy are given. A line with no motion named may still stretch bonds.", "The remaining notes are on the crystal's structure and ground state.", "r²SCAN puts Cu's and Ag's filled d levels too high, so such a compound's gap is typically 0.6 to 1.1 eV too narrow, and can close."], "structure": {"cell": {"a": 5.746, "c": 10.355}, "sites": [["Ag", "2a", 0, 0, 0], ["Ag", "2c", 0, 0.5, 0.25], ["Ga", "2b", 0, 0, 0.5], ["Al", "2d", 0, 0.5, 0.75], ["S", "8g", 0.2077, 0.2514, 0.6262]], "relaxed_in": "r²SCAN", "starting_structure": "a calculated one from the Open Quantum Materials Database"}, "values": {"infrared_active_lines": 12, "strongest_line_cm-1": 433, "its_intensity_km_per_mol": 899, "total_intensity_km_per_mol": 2562, "highest_polar_longitudinal_frequency_cm-1": 464, "lines": [{"frequency_cm-1": 36, "symmetry": "E (⊥ c)", "relative_intensity": 0, "raman_active": true, "kinetic_energy": "Ag 83%"}, {"frequency_cm-1": 104, "symmetry": "E (⊥ c)", "relative_intensity": 2, "raman_active": true, "kinetic_energy": "Ag 45%, Ga 29%, S 19%"}, {"frequency_cm-1": 184, "symmetry": "E (⊥ c)", "relative_intensity": 12, "raman_active": true, "kinetic_energy": "S 41%, Ga 28%, Al 20%"}, {"frequency_cm-1": 201, "symmetry": "B (∥ c)", "relative_intensity": 21, "raman_active": true, "kinetic_energy": "S 63%, Ga 29%"}, {"frequency_cm-1": 218, "symmetry": "E (⊥ c)", "relative_intensity": 9, "raman_active": true, "kinetic_energy": "S 85%"}, {"frequency_cm-1": 238, "symmetry": "B (∥ c)", "relative_intensity": 5, "raman_active": true, "kinetic_energy": "S 66%, Al 25%"}, {"frequency_cm-1": 339, "symmetry": "B (∥ c)", "relative_intensity": 9, "raman_active": true, "kinetic_energy": "S 74%, Ga 21%", "motion": "stretches Ga–S"}, {"frequency_cm-1": 340, "symmetry": "E (⊥ c)", "relative_intensity": 66, "raman_active": true, "kinetic_energy": "S 69%, Ga 25%", "motion": "stretches Ga–S"}, {"frequency_cm-1": 426, "symmetry": "B (∥ c)", "relative_intensity": 61, "raman_active": true, "kinetic_energy": "Al 53%, S 47%", "motion": "stretches Al–S"}, {"frequency_cm-1": 433, "symmetry": "E (⊥ c)", "relative_intensity": 100, "raman_active": true, "kinetic_energy": "Al 57%, S 43%", "motion": "stretches Al–S"}], "all_absorbing_lines_cm-1": [36, 55, 69, 104, 184, 201, 218, 238, 339, 340, 426, 433], "their_relative_intensities": [0, 0, 0, 2, 12, 21, 9, 5, 9, 66, 61, 100]}, "ground_state": {"method": "r²SCAN", "program": "dft", "energy_above_hull_meV_per_atom": 1, "magnetic_order": "none"}, "notes_on_the_results": {"notes": ["The Born charges, as means over directions and each element's atoms, are 1.03 for Ag, 2.76 for Ga, 2.67 for Al and −1.87 for S."]}, "run_times": {"this_property": ["r²SCAN DFPT Γ-point phonons, permittivity and Born charges with their ground state (8 atoms, 5×5×5 k-mesh, 6×6×6 k-mesh for the field's response in a reduced basis): 1.8 min on 16 vCPUs (AMD EPYC)."]}}